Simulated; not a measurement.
{"step": "H in the O vacancy → the vacancy + H on a nearby anion, in a cell of charge +1", "site": "a vacancy of O", "place": "2.0 Å into the amorphous HfO₂ from interface 1, monolayer WSe₂ under amorphous HfO₂", "stack": "amorphous HfO₂ on monolayer WSe₂", "series": ["the reactions of one O vacancy (at O132, a vacancy of O) in a stack of amorphous HfO₂ on monolayer WSe₂, by the reagent", "the step H in the O vacancy → the vacancy + H on a nearby anion, in a cell of charge +1, at the O vacancy of amorphous HfO₂ in a stack of amorphous HfO₂ on monolayer WSe₂, by its depth at interface 1, monolayer WSe₂ under amorphous HfO₂"], "model": "The clean cell has 210 atoms and is 13.2 × 11.4 Å in the plane. It repeats 6 Å of monolayer WSe₂ and 14 Å of amorphous HfO₂, with no vacuum. The periodic stack alternates unstrained monolayer WSe₂ with amorphous HfO₂, whose outermost O atoms are 12 Å apart, across van der Waals gaps. Two Se atoms have weak bonds, of 3.2 and 3.3 Å, to exposed Hf. The oxide's faces have 2.7 hydroxyl groups per nm². The oxide was melted and quenched alone, between flat walls, on the learned potential NEP89, and then annealed on the learned potential PET-MAD, while a restraint kept the film from polarising along the normal. This one was chosen from 8 that r²SCAN+rVV10 relaxed, by their energies, gaps, built-in fields and odd coordinations. r²SCAN+rVV10 aged it by keeping whichever of 126 local disturbances lowered it, and relaxed its atoms and its period. It is one model of many possible local structures.", "method": "Plane-wave PAW DFT in our DFT code, with waves that fade out about a cutoff of 510 eV and end at 561, the one k-point (¼, ¼, ¼) and 0.01 eV of Gaussian smearing. A model of springs sketched routes for this step, with its possible partners and the sides from which they meet. A learned potential followed those, and proposed 4 routes. The meta-GGA r²SCAN took a single point at each one's top, and relaxed the ends of the lowest 1, with all atoms free in a fixed lattice. It ran a climbing-image nudged elastic band of five inner images on 1 of them. The screened hybrid HSE06 then relaxed that route's ends and band again. The values in the double range-separated hybrid HISS are single points on HSE06's structures. In this stack r²SCAN has rVV10 and HSE06 has D3(BJ), and the others have no dispersion. A charge's periodic images are removed by this study's own solution of Komsa and Pasquarello's model for layered dielectrics. A band edge is the bulk's in the same functional, lined up by the potential in its layer. In the model that corrects for periodic images, the sheet has its bulk crystal's permittivities over one layer's spacing, and a further 0.6 Å of vacuum, with smoothed edges, parts it from the insulator on each side. That width was fitted to the far atoms' potentials in 58 charged states of such stacks with glasses, and in five with h-BN. Every functional's start, top and end were solved with a search for lower electronic states. This is one step at one site of one model, and another mechanism can be lower. The energies have no vibrations, tunnelling or temperature.", "known_errors": "Against 10 measured activation energies of H₂'s reaction with dangling bonds and of the H's loss, with zero-point terms, HSE06 was 0.35 eV off on average (16% of their size). That missed our marks, but beat predicting no change between like cases. The others' mean misses were: HISS 0.36 eV (17%), r²SCAN 0.39 eV (18%). At the Si and Ge of a channel, its barriers counted from H₂ in the gas were on average 0.33 eV too low (21%), and its energies to free an H atom 0.48 eV too high (18%). Some of the measured barriers count from H₂ dissolved in the oxide, which could move that first error by 0.1 eV (6%) either way. Those are all in Si, SiGe, SiC or SiO₂, and no other material's, passivant's or step's energy was checked. In 162 cases drawn at random, a wider search from another seed found a top over 0.1 eV lower in r²SCAN for 11, by up to 1.05 eV (65% of its barrier). In 124 cases, VASP's r²SCAN barrier on the same structures differed by 0.01 eV on average (0.9%).", "conventions": "The reaction energy is the end's less the start's. Each is this route's own local minimum, with the reactants or the products side by side, and their lowest form can lie well under it. Atoms keep their numbers in the clean stack, but for added ones and the site's own H, which follow those, and z runs across the layers. Each near atom is given in one periodic image, so a bond may cross the cell's edge. An IAO charge is an atom's charge in our DFT code's intrinsic atomic orbitals. This thin cell's gap is wider than the bulk's, so it can hold a carrier on atoms that it would leave in a thick layer.", "bonds_in_HSE06": {"broken": ["Hf73–H211", "Hf94–H211"], "formed": ["O176–H211"]}, "barrier_eV": {"HSE06": 2.72, "HISS": 2.9, "r²SCAN": 2.7}, "reverse_barrier_eV": {"HSE06": 0.48, "HISS": 0.59, "r²SCAN": 0.41}, "reaction_energy_eV": {"HSE06": 2.24, "HISS": 2.32, "r²SCAN": 2.29}, "agreement_of_the_functionals": {"spread_of_the_barrier": "0.20 eV, or 7% of HSE06's barrier", "all_give_the_reaction_energy_one_sign": true}, "paths": {"HSE06": {"distance_along_it_angstrom": [0.0, 0.53, 1.23, 1.82, 2.37, 2.91, 3.44], "uncorrected_energy_eV": [0.0, 0.15, 1.23, 2.72, 2.44, 2.27, 2.25], "lengths_angstrom": {"Hf73–H211": [2.2, 2.45, 2.95, 3.23, 3.74, 4.24, 4.39], "Hf87–H211": [2.51, 2.42, 2.28, 2.21, 2.43, 2.66, 2.72], "Hf94–H211": [2.17, 2.11, 2.26, 2.62, 2.95, 3.31, 3.45], "O176–H211": [2.82, 2.53, 1.92, 1.2, 0.98, 0.96, 0.96]}}, "r²SCAN": {"distance_along_it_angstrom": [0.0, 0.68, 1.33, 2.1, 2.69, 3.26, 3.78], "uncorrected_energy_eV": [0.0, 0.1, 0.87, 2.71, 2.46, 2.31, 2.3], "lengths_angstrom": {"Hf73–H211": [2.18, 2.38, 2.89, 3.29, 3.83, 4.34, 4.4], "Hf87–H211": [2.55, 2.44, 2.33, 2.23, 2.47, 2.71, 2.73], "Hf94–H211": [2.16, 2.13, 2.19, 2.66, 3.03, 3.42, 3.5], "O176–H211": [2.84, 2.6, 2.08, 1.19, 0.99, 0.97, 0.97]}}}, "hydrogen's_vibrations_in_r²SCAN": {"moving_atoms_with_all_others_held": ["H211"], "harmonic_modes_per_cm": {"start": [782, 979, 1026], "top": ["1170i", 981, 1237], "end": [639, 681, 3622]}, "zero_point_energy_to_add_eV": {"barrier": {"H": -0.035, "D": -0.025}, "reverse_barrier": {"H": -0.169, "D": -0.119}, "reaction_energy": {"H": 0.133, "D": 0.094}}}, "rates": {"about": "Estimates as (kT/h) exp(−barrier/kT), with any zero-point term above, and with no entropy or tunnelling. They are for atoms that already lie as at that end, so the supply of a reactant isn't in them. A barrier under 0.15 eV has none, nor has a path with no top between its ends, or an end that is held or that lies over a dip. The isotope ratio is from the harmonic partition functions of the modes above. An error of 0.1 eV is a factor of 18 at 125 °C, and of 6 at 400 °C.", "forward at 125 °C": {"log10_per_second": {"HSE06": -21.1, "HISS": -23.3, "r²SCAN": -20.8}, "spread_in_decades": 2.5, "rate_over_that_with_D_for_every_moving_H": 1.5}, "forward at 400 °C": {"log10_per_second": {"HSE06": -7.0, "HISS": -8.3, "r²SCAN": -6.8}, "spread_in_decades": 1.5, "rate_over_that_with_D_for_every_moving_H": 1.4}, "reverse at 125 °C": {"log10_per_second": {"HSE06": 9.0, "HISS": 7.6, "r²SCAN": 9.9}, "spread_in_decades": 2.3, "rate_over_that_with_D_for_every_moving_H": 4.8}, "reverse at 400 °C": {"log10_per_second": {"HSE06": 10.8, "HISS": 10.0, "r²SCAN": 11.3}, "spread_in_decades": 1.3, "rate_over_that_with_D_for_every_moving_H": 2.7}}, "electrons_in_HSE06": {"gap of monolayer WSe₂, eV": 1.75, "start": {"iao_charges": {"H211": -0.37, "Hf94": 1.47, "Hf73": 1.45, "Hf87": 1.49, "O176": -0.78}}, "top": {"iao_charges": {"H211": 0.1, "Hf94": 1.29, "Hf73": 1.34, "Hf87": 1.36, "O176": -0.81}, "localised orbitals over the valence edge of monolayer WSe₂": [{"eV": 0.31, "spin": "both", "filling": 1.0, "largest_shares": {"H211": 0.33, "Hf94": 0.13, "O176": 0.1, "Hf73": 0.1}}]}, "end": {"iao_charges": {"H211": 0.4, "Hf94": 1.21, "Hf73": 1.25, "Hf87": 1.33, "O176": -0.78}, "localised orbitals over the valence edge of monolayer WSe₂": [{"eV": 0.93, "spin": "both", "filling": 1.0, "largest_shares": {"Hf94": 0.25, "Hf73": 0.2, "Hf87": 0.12, "H211": 0.06}}]}}, "ends_in_HSE06": {"start": [{"atom": "H211", "bonds_angstrom": {"Hf94": 2.174, "Hf73": 2.199}, "bond_angles_degrees": [101.7]}, {"atom": "Hf94", "bonds_angstrom": {"O150": 1.941, "O136": 1.973, "O128": 2.005, "O185": 2.155, "H211": 2.174, "Se7": 3.256}}, {"atom": "Hf73", "bonds_angstrom": {"O185": 1.996, "O193": 2.032, "O173": 2.037, "O197": 2.073, "O157": 2.074, "H211": 2.199}}, {"atom": "Hf87", "bonds_angstrom": {"O107": 1.92, "O110": 2.084, "O176": 2.095, "O161": 2.182, "O197": 2.226, "O157": 2.289}}, {"atom": "O176", "bonds_angstrom": {"Hf96": 2.083, "Hf87": 2.095, "Hf58": 2.108}, "bond_angles_degrees": [100.6, 105.7, 108.6]}], "end": [{"atom": "H211", "bonds_angstrom": {"O176": 0.962}}, {"atom": "Hf94", "bonds_angstrom": {"O150": 1.959, "O136": 1.99, "O128": 2.052, "O185": 2.166, "Se7": 3.312}}, {"atom": "Hf73", "bonds_angstrom": {"O185": 1.994, "O193": 2.06, "O173": 2.082, "O197": 2.084, "O157": 2.113}}, {"atom": "Hf87", "bonds_angstrom": {"O107": 1.917, "O110": 2.067, "O197": 2.165, "O161": 2.228, "O157": 2.277, "O176": 2.278}}, {"atom": "O176", "bonds_angstrom": {"H211": 0.962, "Hf96": 2.242, "Hf87": 2.278, "Hf58": 2.289}, "bond_angles_degrees": [97.4, 101.5, 102.2, 107.4, 119.1, 125.8]}]}, "near_atoms_in_HSE06_angstrom": {"start": {"H211": [-0.27, -1.46, -0.38], "O176": [0.6, 0.93, 0.85], "Hf87": [1.85, -0.76, 0.77], "Hf58": [-0.92, 0.57, 2.26], "O136": [-2.34, 0.06, 0.87], "Hf94": [-2.37, -1.04, -0.76], "O157": [0.15, -1.3, 2.2], "O107": [2.81, -0.33, -0.84], "Hf73": [-0.41, -3.01, 1.17], "O150": [-2.85, 0.69, -1.51], "O101": [-1.65, 2.58, 1.48], "Hf96": [1.7, 2.4, 1.83], "O161": [3.1, 0.81, 1.63], "O185": [-2.12, -2.97, 0.15], "O197": [1.66, -2.96, 1.01], "O151": [0.62, 1.57, 3.35], "O188": [-2.01, 3.48, -0.84], "O110": [3.6, -1.5, 1.63], "O168": [2.47, 3.6, 0.26], "Se18": [0.46, -2.09, -3.84], "Hf55": [4.52, 0.39, -0.12], "H203": [0.25, 4.27, -1.42], "O109": [0.6, 4.24, 1.97], "Hf72": [2.98, -3.17, 2.66], "Hf53": [4.45, -0.2, 3.13]}, "top, those over 0.1 Å from the start": {"H211": [0.0, 0.0, 0.0], "O176": [0.5, 0.83, 0.71], "Hf87": [1.89, -0.87, 0.75], "O136": [-2.44, 0.1, 0.92], "O157": [0.18, -1.32, 2.3], "O151": [0.58, 1.54, 3.26]}, "end, those over 0.1 Å from the start": {"H211": [0.28, 1.13, -0.22], "O176": [0.56, 1.0, 0.69], "Hf87": [1.85, -0.87, 0.74], "Hf58": [-1.01, 0.52, 2.28], "O136": [-2.44, 0.1, 0.92], "O150": [-2.75, 0.7, -1.48], "Hf96": [1.77, 2.44, 1.9], "O151": [0.58, 1.5, 3.25]}}, "run_times": ["r²SCAN relaxation in our DFT code (210 atoms): 117 s on 16 vCPUs (AMD EPYC).", "r²SCAN single point with a search for lower states in our DFT code, 4 runs (210 atoms): 329 to 547 s each on 32 vCPUs (AMD EPYC).", "sketches of the reaction's routes from a model of springs: 3 s on 2 vCPUs (AMD EPYC).", "searches for saddles and their ends with a learned potential, and not DFT (210 atoms): 51 s on one shared H100.", "r²SCAN single point in our DFT code, 4 runs (210 atoms): 68 to 146 s each on 16 vCPUs (AMD EPYC, Intel Xeon).", "r²SCAN relaxation of a reaction's end in our DFT code, 2 runs (210 atoms): 221 to 258 s each on 16 vCPUs (AMD EPYC).", "r²SCAN elastic band in our DFT code (210 atoms): 742 s on 32 vCPUs (AMD EPYC).", "HSE06 relaxation in our DFT code (210 atoms): 37 s on one H200.", "HSE06 single point with a search for lower states in our DFT code, 4 runs (210 atoms): 62 to 71 s each on one H200.", "HSE06 relaxation of a reaction's end in our DFT code, 2 runs (210 atoms): 21 to 29 s each on one H200.", "HSE06 elastic band in our DFT code (210 atoms): 109 s on one H200.", "HISS single point with a search for lower states in our DFT code, 4 runs (210 atoms): 85 to 122 s each on one H200.", "r²SCAN displacements of hydrogen in our DFT code, 3 runs (210 atoms): 227 to 877 s each on 16 vCPUs (AMD EPYC, Intel Xeon)."]}